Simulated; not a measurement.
{"formula": "GdFe3(BO3)4", "space_group": "R32", "property": "the gap in a hybrid made for molecules, with unscreened exchange at long range", "method": {"name": "a long-range corrected hybrid, starting from the crystal as relaxed in r²SCAN+U (U = 2.5 eV on Fe)", "program": "dft", "settings": {"hybrid": "CAM-B3LYP"}, "run_in": "CAM-B3LYP", "as_run": ["The DFT code calculated the crystal as relaxed in r²SCAN+U, with no atom moved and in its magnetic order, in CAM-B3LYP, which has 19% exact exchange at short range and 65% at long range, with parameters fitted to molecules."], "in_general": "CAM-B3LYP (Yanai et al., 2004) and LC-ωPBE (Vydrov and Scuseria, 2006) lack a crystal's screening. Spin–orbit coupling and zero-point motion are left out. Allowing for those, in our tests CAM-B3LYP's gaps were 1 to 3 eV too wide in semiconductors and main-group oxides, and LC-ωPBE's 4 to 5, reaching 5 and 7 with partly filled d shells. CAM-B3LYP was within about 1 eV in alkali halides and alkaline-earth fluorides. The DFT code gives the levels and the moments. Our own scripts find the band edges, taking levels between the k-mesh's points from a like hybrid of shorter range."}, "notes": ["The DFT code calculated the crystal as relaxed in r²SCAN+U, with no atom moved and in its magnetic order, in CAM-B3LYP, which has 19% exact exchange at short range and 65% at long range, with parameters fitted to molecules."], "structure": {"cell": {"a": 9.578, "c": 7.6}, "sites": [["Gd", "3a", 0, 0, 0], ["Fe", "9d", 0.5488, 0, 0], ["B", "3b", 0, 0, 0.5], ["B", "9e", 0.4489, 0, 0.5], ["O", "9e", 0.5923, 0, 0.5], ["O", "9e", 0.8562, 0, 0.5], ["O", "18f", 0.0237, 0.2112, 0.1826]], "relaxed_in": "r²SCAN+U (U = 2.5 eV on Fe)", "starting_structure": "a measured one from the Crystallography Open Database"}, "values": {"band_gap_by_CAM-B3LYP_in_eV": 6.94}, "notes_on_the_results": {"notes": ["Band gap (CAM-B3LYP): 6.94 eV, indirect. The least direct gap is 6.95 eV. That is in the zone of the magnetic cell, which is twice as large as the crystal's primitive cell and folds its bands. r²SCAN+U's own gap is 2.67 eV, and its least direct gap is 2.69 eV.", "Moments in CAM-B3LYP: Gd 6.90 (6.90 before), Fe 4.08 (4.04 before) μB, with a net moment of 0.00 μB per formula unit."]}, "run_times": {"this_calculation": ["CAM-B3LYP single point (40 atoms, 3×3×3 k-mesh, spin-polarised): 4.2 min on 16 vCPUs (AMD EPYC).", "The DFT code, double-range-separated hybrid single point with band energies (40 atoms, 3×3×3 k-mesh, bands at 3 k-points, spin-polarised): 6.7 min on 16 vCPUs (AMD EPYC).", "Together these used 2.9 vCPU-hours."]}}